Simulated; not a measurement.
{"formula": "Ca2ScMn6Si6", "space_group": "I4/mmm", "property": "magnetic moments under pressure", "method": {"name": "r²SCAN, from cells of slightly less and more volume with the shape and atoms relaxed, at 0 K", "program": "dft", "known_error": "In our tests of r²SCAN on three strongly magnetic metals, the net moment's fall with pressure was within 12% of the measured one in two of them, but three times too small in YFe₂, and in 29 crystals whose d ln m/d ln V was 1 or more, another meta-GGA found no magnetic order in half, and typically differed by a factor of two in the rest."}, "notes": ["r²SCAN can give V, Cr or Mn moments that are too large, or that the real metal lacks, and may then make it far too soft. In one test, on ten metals in which a third or more of the atoms were of those elements and had at least 1 μB, three bulk moduli were 24 to 43% below the measured ones, and the rest within 18%.", "The remaining notes are on the crystal's structure and ground state.", "r²SCAN can give a metal moments that are too large, or that the real one lacks, and can choose the wrong order.", "r²SCAN's large moments on Mn made several metals' volumes over 5% too large in our tests."], "structure": {"cell": {"a": 4.021, "c": 31.179}, "sites": [["Ca", "4e", 0, 0, 0.3346], ["Sc", "2a", 0, 0, 0], ["Mn", "4d", 0, 0.5, 0.25], ["Mn", "8g", 0, 0.5, 0.0808], ["Si", "4e", 0, 0, 0.1264], ["Si", "4e", 0, 0, 0.2043], ["Si", "4e", 0, 0, 0.4629]], "relaxed_in": "r²SCAN", "starting_structure": "a calculated one, made by putting other elements into a structure from the Materials Project or the Crystallography Open Database and relaxing it with the learned potential PET-OMat"}, "values": {"log_moment_slope_with_log_volume": 0.88, "hydrostatic_bulk_modulus_GPa": 79.8}, "ground_state": {"method": "r²SCAN", "program": "dft", "energy_above_hull_meV_per_atom": 31, "magnetic_order": "antiferromagnetic"}, "notes_on_the_results": {"notes": ["With 2% less and more volume (steps of 0.02 in ln V), and the shape and atoms relaxed, in the same magnetic order, the pressure changes by +1.66 and −1.53 GPa, which is a bulk modulus of 79.8 GPa. Each 1% of volume changes a by 0.37% and c by 0.25%.", "The integral of the spin density's size, which is 1.54 μB per atom, changes by −1.79% when squeezed and by +1.72% when stretched, so d ln m/d ln V is 0.88."]}, "run_times": {"this_property": ["r²SCAN relaxation in a fixed cell, 5 runs (15 atoms, 400 k-points, spin-polarised): from 34 s (1 step) to 78 s (4 steps) on 16 vCPUs (Intel Xeon), summing to 4.5 min."]}}